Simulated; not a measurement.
{"formula": "Ba3(PSe4)(PO4)", "space_group": "P-1", "property": "Seebeck coefficient against doping and temperature", "of": {"carriers": "holes"}, "method": {"name": "Boltzmann equation at a constant relaxation time, on r²SCAN's bands with spin–orbit coupling", "program": "The DFT code and BoltzTraP2 26.3.1", "known_error": "In our only tests with gaps over 1 eV in r²SCAN, on three oxides and TiCoSb, whose gaps reach 2.2 eV, it fell short of all 14 measured coefficients, typically by a third. Our checks add no k-points between the lines that a note describes, so a value can occasionally be off by several times what they show, above all where many bands cross near an edge, as in a supercell."}, "notes": ["Each mass is that of one parabolic band with as many holes and the same conductivity or Seebeck coefficient.", "While one sign of carrier conducts, the coefficient depends on how the relaxation time changes with energy, and not on its length. The second set of values has scattering in proportion to the density of states, which in doped crystals missed measurements by more, nearly always falling short, and sometimes had the wrong sign.", "The highest power factor is sought among the dopings of 10¹⁷ to 10²¹ per cm³ that give the coefficient the carriers' own sign, and leave the Fermi level within 0.5 eV of the gap.", "Doping only moves the Fermi level in the static crystal's bands, which is crude at 10²¹ per cm³. Phonon drag and polarons are left out, and whether the crystal can be so doped or so heated isn't calculated.", "The remaining notes are on the crystal's structure and ground state.", "The gap in r²SCAN is typically 20 to 30% too narrow, by our tests."], "caution": "Some of these results are doubtful; see the notes after them.", "values": {"net_doping_per_cm3": [1e+18, 1e+19, 1e+20, 1e+21], "seebeck_coefficient_microvolt_per_K": {"300 K": [517, 319, 125, 27], "600 K": [582, 383, 188, 51], "900 K": [629, 431, 236, 77]}, "seebeck_coefficient_with_scattering_by_density_of_states_microvolt_per_K": {"300 K": [506, 308, 112, -29], "600 K": [556, 357, 157, -26], "900 K": [589, 391, 192, 0]}, "seebeck_coefficient_by_axis_microvolt_per_K": {"best conducting": {"300 K": [518, 320, 127, 35], "600 K": [586, 388, 194, 59], "900 K": [636, 438, 244, 82]}, "second": {"300 K": [515, 316, 122, -11], "600 K": [570, 372, 173, 9], "900 K": [608, 409, 212, 38]}, "third": {"300 K": [482, 286, 117, 169], "600 K": [719, 526, 369, 244], "900 K": [874, 677, 483, 267]}}, "conductivity_over_relaxation_time_1e18_per_ohm_m_s": {"300 K": [0.028, 0.28, 2.7, 14], "600 K": [0.024, 0.24, 2.3, 12], "900 K": [0.019, 0.19, 1.8, 11]}, "conductivity_over_relaxation_time_by_axis_1e18_per_ohm_m_s": {"best conducting": {"300 K": [0.056, 0.56, 5.3, 33], "600 K": [0.049, 0.49, 4.7, 29], "900 K": [0.04, 0.4, 3.8, 24]}, "second": {"300 K": [0.028, 0.28, 2.6, 7.8], "600 K": [0.023, 0.23, 2.1, 7.7], "900 K": [0.017, 0.17, 1.5, 6.8]}, "third": {"300 K": [0.00013, 0.0012, 0.0094, 0.3], "600 K": [0.00013, 0.0013, 0.014, 0.48], "900 K": [0.00028, 0.0028, 0.031, 0.61]}}, "undoped_seebeck_coefficient_microvolt_per_K": {"900 K": -291}, "undoped_seebeck_coefficient_with_scattering_by_density_of_states_microvolt_per_K": {"900 K": -311}, "undoped_seebeck_coefficient_by_axis_microvolt_per_K": {"best conducting": {"900 K": -242}, "second": {"900 K": -762}, "third": {"900 K": 202}}, "undoped_conductivity_over_relaxation_time_1e18_per_ohm_m_s": {"900 K": 0.00011}, "undoped_conductivity_over_relaxation_time_by_axis_1e18_per_ohm_m_s": {"best conducting": {"900 K": 0.00022}, "second": {"900 K": 7.3e-05}, "third": {"900 K": 4.7e-05}}, "undoped_carriers_of_each_sign_per_cm3": {"900 K": 2300000000000000.0}, "fermi_level_below_the_valence_band_top_eV": {"300 K": [-0.1, -0.04, 0.04, 0.27], "600 K": [-0.25, -0.13, 0.01, 0.24], "900 K": [-0.42, -0.24, -0.05, 0.21]}, "conductivity_mass_in_electron_masses": {"300 K": [1.0, 1.0, 1.1, 2.1], "600 K": [1.2, 1.2, 1.2, 2.3], "900 K": [1.5, 1.5, 1.6, 2.7]}, "seebeck_mass_in_electron_masses": {"300 K": [1.2, 1.2, 1.0, 0.9], "600 K": [0.99, 0.98, 0.93, 0.87], "900 K": [0.95, 0.95, 0.93, 0.88]}, "highest_power_factor_over_relaxation_time_1e10_W_per_m_K2_s": {"300 K": 4.5, "600 K": 8.1, "900 K": 11}, "doping_at_that_power_factor_per_cm3": {"300 K": 6e+19, "600 K": 1e+20, "900 K": 2e+20}, "seebeck_coefficient_at_that_power_factor_microvolt_per_K": {"300 K": 172, "600 K": 176, "900 K": 178}, "gap_of_these_bands_eV": 1.75}, "structure": {"cell": {"a": 6.838, "b": 7.162, "c": 12.753, "alpha": 82.3, "beta": 78.69, "gamma": 80.84}, "sites": [["Ba", "2i", 0.0407, 0.1851, 0.3512], ["Ba", "2i", 0.291, 0.7293, 0.113], ["Ba", "2i", 0.3534, 0.3171, 0.623], ["P", "2i", 0.1395, 0.6953, 0.3858], ["P", "2i", 0.394, 0.803, 0.8076], ["O", "2i", 0.0474, 0.1729, 0.5625], ["O", "2i", 0.0697, 0.5597, 0.3208], ["O", "2i", 0.254, 0.5946, 0.4744], ["O", "2i", 0.2801, 0.8203, 0.3054], ["Se", "2i", 0.2002, 0.0564, 0.8661], ["Se", "2i", 0.2458, 0.5465, 0.8578], ["Se", "2i", 0.3416, 0.2342, 0.1121], ["Se", "2i", 0.466, 0.8367, 0.6305]], "relaxed_in": "r²SCAN", "starting_structure": "a calculated one from the Materials Project"}, "ground_state": {"method": "r²SCAN", "program": "dft", "energy_above_hull_meV_per_atom": 0, "magnetic_order": "none"}, "notes_on_the_results": {"notes": ["The bands have a gap of 1.75 eV, against a gap of 1.76 eV without spin–orbit coupling.", "The sums count the calculated bands' states within 1.2 eV of the band edges, with BoltzTraP2's limit on the Fermi function's argument (fd._FD_XMAX) set to 60. For the second set, our script finds the mean squared velocity at each energy in bins of 0.005 meV, on up to eight randomly shifted k-meshes.", "BoltzTraP2 interpolated the bands from 1,700 k-points that symmetry leaves distinct, and misses further points near the edges by about 1 meV. The crystal's lattice planes lie up to 12.4 Å apart, so each k-point near a band edge was put on a line of 16 across the zone, at right angles to those planes. As a check, the sums were repeated with lines of half as many, and with a Fourier series that is smoother from one line to the next, each time with other random shifts. That changes the given tables of Seebeck coefficients and conductivities by 5% or less, with a coefficient's size taken as at least 86 μV/K and at most 500.", "The undoped values hang on the gap, and the coefficient above all on the assumption that electrons and holes have the same relaxation time. At 900 K they hold only for a perfect crystal, since a real one's defects can outnumber so few carriers. At 300 and 600 K so few carriers cross the gap that they aren't given.", "The values without an axis are for grains of all orientations side by side. In so low a symmetry the axes are the conductivity's principal ones, which are found anew at each doping and temperature. It can conduct under 5% as well along the third as it does at best, so the coefficient there is of little use."]}, "run_times": {"this_property": ["r²SCAN+SOC single point with band energies, 4 runs (26 atoms, 24 k-points): from 90 s (bands at 38 k-points) to 2.1 min (bands at 149 k-points) on 16 vCPUs (AMD EPYC), summing to 7.2 min.", "r²SCAN+SOC single point with band energies, 9 runs (26 atoms, 24 k-points): from 2.4 min to 9.7 min (both of those: bands at 151 k-points) on 16 vCPUs (Intel Xeon), summing to 50 min.", "BoltzTraP2, band interpolation and Boltzmann transport, 3 runs (26 atoms, 11 bands): from 17 s (852 irreducible k-points) to 43 s (1,700 irreducible k-points) on 4 vCPUs (AMD EPYC), summing to 92 s.", "Together these used 15 vCPU-hours."]}}